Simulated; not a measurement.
{"step": "Ni(CH2CHCH2)(Cp)* → Ni(CH2CHCH2)* + (Cp)*", "covered_by": "Ni*, 21 in the cell, or 22.4 a nm²", "abbreviations": {"Cp": "cyclopentadienyl, C5H5"}, "face": "NiAl(110)", "about": "Part of a network of reactions for the thermal atomic layer deposition of NiAl on itself. The slab was cut from the crystal at rev-vdW-DF2's lattice (a = 2.881 Å), and is 6.2 Å thick, with its lowest 50% of atoms held and Al and Ni outermost. In rev-vdW-DF2 it had the lowest surface energy of 8 endings of 5 low-index faces that aren't polar, each in its smallest cell, at chemical potentials midway between those of the film's equilibria with its two neighbouring solids. In rev-vdW-DF2's tests of this slab with Cl, CO and an adatom, a finer k-mesh than the energies' moved an energy of adsorption by up to 0.02 eV (1.2%), a wider cell (where the site was the same) by 0.01 eV (1.1%), and more held layers by 0.04 eV (2.9%), where the percentages are of those energies' mean size.", "method": "Plane-wave PAW DFT in our DFT code. rev-vdW-DF2 made the structures and vibrations, from starts that learned potentials proposed, and r²SCAN+rVV10, optB88-vdW and RPBE are single points on those structures. optB88-vdW is close kin to rev-vdW-DF2, so their agreement shows little. RPBE has no dispersion, so it binds large fragments too weakly, to the slab and to each other. A star marks what is adsorbed. Energies are electronic, with no zero-point energy unless they say so. PET-MAD ran with D3 dispersion. The slab is Al32Ni32, with its lowest 32 atoms held, in a cell of 0.94 nm² by 25 Å, with a dipole correction. Its k-mesh is 2×2 shifted for structures and 3×3 for energies, which are extrapolated from a Gaussian smearing of 0.2 eV. Each energy had a search for lower electronic states. rev-vdW-DF2's also tested for a magnet, and the other methods have spin only where it found one. In a bond or a structure the slab's atoms are marked (s) and the layer's (l), and z is from the slab's highest atom under the layer alone. Atoms count as bonded within 1.22 times the sum of their covalent radii plus 0.1 Å, and hollows of different stacking aren't told apart. Wavenumbers are with the slab held still, so by the reduced mass the stretch of a bond to one of its atoms is too low, by up to about half where that atom is much the lighter. The layer is held still too, so the stretch of a heavy atom's bond to one of its light atoms can be several times too low. The layer serves as the surface. Its atoms stay near their places in the lowest arrangement found in which all touch the slab, and none of the slab's moves by over about 1.8 Å. Each energy is taken against that layer alone. Whatever the equation names is added to the whole layer. Whether such a layer would form, or last at a process's temperature, isn't tested here. Each reactant and product is at its lowest found, in a cell of its own with the whole layer. But Ni(CH2CHCH2)(Cp)* was sought by landing the free molecule, so a lower form may lie behind a barrier. A path may pass through such a form, and the values still count from the given one.", "the_layer_alone_in_rev-vdW-DF2": {"copies_by_their_bonds": {"Ni to 1 Al and 1 Ni": 8, "Ni to 2 Al and 1 Ni": 6, "Ni to 1 Al": 4, "Ni to 2 Al and 2 Ni": 2, "Ni to 1 Ni": 1}, "contacts_of_bonding_length_between_copies": {"Ni–Ni": 63}}, "search": "The learned potential PET-MAD began 32 scans, and refined the lowest. Another search began from a low pose of Ni(CH2CHCH2)(Cp)* that DFT had relaxed. DFT tried only the lowest few paths, and a lower one may exist. Moves between sites are taken to be faster than the step.", "known_errors": ["Against 15 barriers of small molecules on Ru, Rh, Ir and NiAl, derived from measurements (three are those of functionals that match molecular beams, one of them RPBE), the mean absolute error was 0.41 eV (46% of the mean size) in rev-vdW-DF2, 0.50 (55%) in r²SCAN+rVV10, 0.35 (39%) in optB88-vdW and 0.16 (18%) in RPBE. On average rev-vdW-DF2 put the 7 from the gas 0.56 eV (77%) too low, the 5 splittings on the surface 0.29 eV (31%) too low and the 3 recombinations 0.28 eV (22%) too high. In rev-vdW-DF2, 29 differences between them of over 0.2 eV (0.87 on average) were 58% off, and 86% had the right sign. So rev-vdW-DF2 missed our pass mark (0.2 eV and 25%, with differences under 50% off and 85% right in sign). RPBE met it. Trends between faces are barely tested. No measured case had a halogen, a precursor or a large ligand, or was on Mo or a silicide.", "In all 26 whole reactions that were checked against tabulated enthalpies (of metal halides, carbonyls and RuO₄), all four methods put the way from the gaseous precursor to the film too far uphill, by a mean 1.6 to 1.9 eV a molecule (47% to 57% of the mean size). Their spread doesn't show this error, and how it's shared among the steps is unknown.", "That check is of clean faces. Among spectators only two values were checked, water's binding among O on Ru and CO's barrier to burning among O on Rh (with 0.44 of a layer, against the measured 0.5), and the mean absolute error was 0.18 eV (20% of the mean size) in rev-vdW-DF2, 0.33 (37%) in r²SCAN+rVV10, 0.18 (21%) in optB88-vdW and 0.27 (30%) in RPBE. These are too few for a pass.", "A lower arrangement may exist. A fragment that is no step's reactant has seldom had such a start.", "Of 161 random states and tops on covered faces, a search twice as long from another seed found one lower by over 0.1 eV for 29 (18%), by 1.12 eV at most, and only a higher one for 25. It found one for 1 of the 2 that had none.", "In 14 random cases with no spin in the narrower cells, VASP's r²SCAN+rVV10 gave the saddles' heights over their two ends within 0.008 eV of this program's on average (1.0% of their mean size), and 0.04 eV at worst."], "outcome": "The top is a saddle that was converged on DFT's forces, with a negative curvature along its mode. DFT relaxations from its two sides gave the structures before and after it. Those could stop at 0.05 eV/Å, so either may be a shelf and no true minimum. It's the highest point of a path of several stages, not all of which DFT followed. An earlier saddle, 0.01 eV lower in rev-vdW-DF2, changes how the reactants are bound, and this top is from a further search that began beyond it.", "top_above_the_reactants_eV": {"covered": {"rev-vdW-DF2": 0.05, "r²SCAN+rVV10": 0.02, "optB88-vdW": 0.07, "RPBE": 0.06, "range": "0.05 eV, of values near zero (0.05 eV without RPBE)"}, "clean": {"rev-vdW-DF2": 1.27, "r²SCAN+rVV10": 1.32, "optB88-vdW": 1.29, "RPBE": 1.77}}, "top_above_the_free_molecule_eV": {"covered": {"rev-vdW-DF2": -3.2, "r²SCAN+rVV10": -3.31, "optB88-vdW": -3.43, "RPBE": -1.95, "range": "1.48 eV, 50% of their mean size (0.23 eV without RPBE)", "signs": "agree"}, "clean": {"rev-vdW-DF2": 0.66, "r²SCAN+rVV10": 0.66, "optB88-vdW": 0.6, "RPBE": 1.95}}, "rise_of_the_top_from_the_clean_face_eV": {"rev-vdW-DF2": -3.87, "r²SCAN+rVV10": -3.97, "optB88-vdW": -4.03, "RPBE": -3.9, "range": "0.16 eV, 4% of their mean size (0.16 eV without RPBE)", "signs": "agree"}, "rates": {"about": "By transition-state theory, at kT/h over the highest in free energy of the top and the two sides, with no tunnelling, diffusion or count of equivalent paths. Where two fragments meet, a constant is per site, and is to be multiplied by both coverages. The adsorbate's atoms vibrate harmonically on a rigid slab, with imaginary modes and those under 50 cm⁻¹ raised to that, which understates the entropy of what is loosely bound. They leave out the layer's own vibrations and the entropy of its arrangements. The products apart have no energy here, so no rise to them is counted.", "°C": [200, 300, 400], "forward": {"rev-vdW-DF2_zero_point_change_to_the_top_eV": -0.03, "rev-vdW-DF2_prefactor_over_the_top_at_300_°C_per_s": "4.4e+12", "log10_rate_constant_per_s": {"rev-vdW-DF2": [12.4, 12.5, 12.5], "r²SCAN+rVV10": [12.7, 12.7, 12.7], "optB88-vdW": [12.2, 12.3, 12.4], "RPBE": [12.3, 12.4, 12.5], "range": [0.5, 0.4, 0.3], "range_without_RPBE": [0.5, 0.4, 0.3]}}, "from_the_gas": {"about": "Of an ideal gas that is trapped at every collision, and then either leaves or takes this step, on 15 sites a nm².", "collisions_per_site_and_s_at_10_Pa": [6300.0, 5700.0, 5300.0], "log10_chance_per_collision": {"rev-vdW-DF2": [0.0, 0.0, 0.0], "r²SCAN+rVV10": [0.0, 0.0, 0.0], "optB88-vdW": [0.0, 0.0, 0.0], "RPBE": [0.0, 0.0, 0.0], "range": [0.0, 0.0, 0.0], "range_without_RPBE": [0.0, 0.0, 0.0]}}}, "in_rev-vdW-DF2": {"apart": {"Ni(CH2CHCH2)(Cp)*": "Ni to 7 Ni; C to 1 Ni (×7)"}, "along_the_path": {"before": {"eV_against_the_top_on_the_structures_mesh": -0.04, "parting_Ni1–C18_Å": 2.13, "bonded": "Ni to 7 Ni; C to 1 Ni (×6)"}, "top": {"eV_against_the_top_on_the_structures_mesh": 0.0, "parting_Ni1–C18_Å": 2.46, "bonded": "Ni to 7 Ni; C to 1 Ni (×7)"}, "after": {"eV_against_the_top_on_the_structures_mesh": -0.08, "parting_Ni1–C18_Å": 2.97, "bonded": "Ni to 7 Ni; C to 1 Ni (×7)"}}, "at_the_top": {"bonds_to_the_slab_Å": {"Ni1–Ni(l)": [2.4, 2.43, 2.54, 2.56, 2.59, 2.61, 2.65], "C2–Ni(l)": [2.14], "C7–Ni(l)": [1.97], "C10–Ni(l)": [2.04], "C12–Ni(l)": [2.1], "C14–Ni(l)": [2.13], "C16–Ni(l)": [1.99], "C18–Ni(l)": [2.35]}, "own_bonds_Å": {"Ni1–C2": 2.06, "Ni1–C5": 2.09, "C2–C5": 1.44, "C5–C7": 1.45, "C10–C12": 1.44, "C12–C14": 1.47, "C14–C16": 1.43, "C10–C18": 1.46, "C16–C18": 1.44}, "bader_charge_e": -0.43, "bader_charges_e": {"Ni1": 0.24, "C2": -0.23, "C5": -0.08, "C7": -0.15, "C10": -0.12, "C12": -0.11, "C14": -0.13, "C16": -0.12, "C18": -0.13}, "work_function_eV": {"the_layer_alone": 5.3, "with_it": 4.0}, "moment_of_the_cell_μB": {"the_layer_alone": 1.29, "with_it": 4.09}, "wavenumbers_cm-1": "37i 79 92 97 114 129 165 166 188 225 252 308 337 361 397 440 554 577 579 677 705 713 726 752 774 779 823 839 864 915 930 946 960 986 1004 1026 1042 1167 1175 1221 1278 1287 1330 1350 1369 1380 1398 2699 2915 2984 3015 3028 3056 3085 3098 3113 3131", "structure_Å": "Ni1 0.00 0.00 3.47; C2 1.69 -0.35 4.58; H3 2.75 -0.53 4.24; H4 1.39 -1.02 5.39; C5 1.35 1.04 4.68; H6 0.62 1.34 5.44; C7 2.15 2.14 4.15; H8 3.22 1.90 4.07; H9 1.97 3.10 4.67; C10 -2.19 1.12 4.94; H11 -1.78 2.09 5.23; C12 -3.54 0.88 4.52; H13 -4.33 1.63 4.43; C14 -3.81 -0.55 4.70; H15 -4.81 -0.98 4.73; C16 -2.64 -1.16 5.28; H17 -2.58 -2.15 5.72; C18 -1.61 -0.16 5.32; H19 -0.70 -0.28 5.91; Ni(l) -2.30 -1.18 3.33; Ni(l) -0.34 1.86 1.67; Ni(l) -0.33 -2.32 2.43; Ni(l) 1.46 0.39 1.56; Ni(l) 1.91 -1.54 2.81; Ni(l) -2.26 1.26 2.91; Ni(l) -1.15 -0.40 1.39; Ni(l) 1.76 2.85 2.36"}}, "notes": ["Ni(CH2CHCH2)(Cp)* is bound differently on the clean face (no bond to the slab), so the two faces' values are of unlike states.", "On the clean face, the saddle's mode hardly changes the reacting Ni–C distance, so it's mainly another motion, such as a turn, a slide or an approach to the slab.", "The two faces' tops are bound in unlike ways, so their difference includes a change of path."], "doubts": ["Some of these results are doubtful; see the notes after them."], "notes_on_the_results": {"doubts": ["Ni(CH2CHCH2)(Cp)* moves an atom of the slab or the layer by 1.53 Å, so it doesn't simply lie on the face as that was cut.", "Ni(CH2CHCH2)(Cp)* has a moment in r²SCAN+rVV10 that differs from rev-vdW-DF2's by over 2 μB, so that energy may include the slab's own magnetism.", "Ni(CH2CHCH2)(Cp)* has a ring that lies on the surface, and holds its Ni by only one carbon, so it's well on the way to splitting.", "In rev-vdW-DF2 1 of 6 starts of Ni(CH2CHCH2)(Cp)* didn't stay as they were. The lowest of those became Ni(Cp)* + CH2CHCH2*, 0.32 eV below the given state, which may be short-lived.", "The top moves an atom of the slab or the layer by 1.52 Å, so it doesn't simply lie on the face as that was cut.", "The top has a moment in r²SCAN+rVV10 that differs from rev-vdW-DF2's by over 2 μB, so that energy may include the slab's own magnetism.", "The layer alone has a moment in r²SCAN+rVV10 and RPBE that differs from rev-vdW-DF2's by over 2 μB, so that energy may include the slab's own magnetism.", "The layer alone had the program's warning on its electronic state: unconfirmed state."]}, "run_times": ["a search for a fragment's layers with the learned potential PET-MAD (86 atoms): 1,406 s on 16 vCPUs (AMD EPYC).", "anneals by molecular dynamics, and relaxations with a learned potential, and not DFT (85 atoms): 86 s on one shared H100.", "relaxations with a learned potential, and not DFT (85 atoms): 1 s on one shared H100.", "rev-vdW-DF2 relaxation of a slab in our DFT code, 5 runs (85 atoms): 142 to 207 s each on 16 vCPUs (AMD EPYC, Intel Xeon).", "rev-vdW-DF2 single point on a slab in our DFT code, with a search for lower electronic states, 4 runs (85 to 104 atoms): 182 to 2,927 s each on 16 vCPUs (AMD EPYC, Intel Xeon).", "a search for a fragment's poses with the learned potential PET-MAD (104 atoms): 1,087 s on 16 vCPUs (AMD EPYC).", "a search for a step's saddles with the learned potential PET-MAD, 3 runs (104 atoms): 1,814 to 1,894 s each on 16 vCPUs (AMD EPYC).", "rev-vdW-DF2 search for a saddle and its ends in our DFT code, with the learned potential PET-MAD choosing the steps, 4 runs (104 atoms): 1,035 to 3,231 s each on 16 vCPUs (AMD EPYC, Intel Xeon).", "r²SCAN+rVV10 single point on a slab in our DFT code, with a search for lower electronic states (85 atoms): 1,963 s on 16 vCPUs (Intel Xeon).", "optB88-vdW single point on a slab in our DFT code, with a search for lower electronic states (85 atoms): 643 s on 16 vCPUs (AMD EPYC).", "RPBE single point on a slab in our DFT code, with a search for lower electronic states (85 atoms): 316 s on 16 vCPUs (AMD EPYC).", "rev-vdW-DF2 relaxation of a held top in our DFT code, with the learned potential PET-MAD choosing the steps (104 atoms): 131 s on 16 vCPUs (Intel Xeon).", "r²SCAN+rVV10 single point on a slab in our DFT code, with a search for lower electronic states (104 atoms): 340 s on 32 vCPUs (Intel Xeon).", "optB88-vdW single point on a slab in our DFT code, with a search for lower electronic states (104 atoms): 177 s on 32 vCPUs (AMD EPYC).", "RPBE single point on a slab in our DFT code, with a search for lower electronic states (104 atoms): 116 s on 32 vCPUs (AMD EPYC).", "rev-vdW-DF2 force constants of an adsorbate by finite differences in our DFT code, 4 runs (104 atoms): 551 to 1,464 s each on 16 vCPUs (Intel Xeon)."]}